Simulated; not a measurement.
{"formula": "DyPS4", "space_group": "I4_1/acd", "property": "point defect", "of": {"defect": "F on S's site", "site": ["S", "32g", 0.0878, 0.1134, 0.0033]}, "method": {"name": "DD-RSH-CAM supercell at one k-point, with the atoms held where r²SCAN left them after a search in PBEsol, and corrected for its size", "program": "VASP 6.6.1, with our DFT code for the band gap and the permittivities, and pydefect 0.10.1 for the correction", "known_error": "Seventeen donors' levels were 0.19 eV from measured ones on average, but the six deeper than 0.1 eV were 0.4 off and the worst 1.7."}, "notes": ["Charges from +1 to −1 were calculated, in a supercell of 48 atoms whose images lie 10.7 Å apart. There, at one mean-value k-point, away from Γ, VASP relaxed eleven defect structures with PBEsol, and then, with r²SCAN, the best at each charge that the defect held. A relaxation stops, often at its first step in the second functional, once it is predicted to gain under 4 meV more in the first or 8 meV in the second, and that gain is counted. One that runs out of steps may have up to 50 meV left. The size correction (after Kumagai and Oba) uses a static permittivity of 10.3 to 11.7 by axis. Of two sites it is on the one that is lowest at a charge of +1, by 0.28 eV in PBEsol. Its other charges were started only there, and on another site its levels may differ.", "Only the nearest neighbours are listed, so longer bonds may be left out.", "The remaining notes are on the crystal's structure and ground state.", "Dy is calculated as trivalent, with its 4f electrons held in the core, so their moment and levels are left out. Its PAW file is pslibrary's, regenerated with an added f projector that was set by agreement with VASP.", "The gap in r²SCAN is usually too narrow, but the 4f levels that are left out, above all Pr's and Tb's, can really lie inside a wide gap, and make the real one narrower still."], "caution": "Some of these results are doubtful; see the notes after them.", "values": {"host_band_gap_eV": 3.71, "stable_charges": [1, -1], "transition_levels": [{"charges": "+1/-1", "above_valence_band_eV": 2.2, "below_conduction_band_eV": 1.51}]}, "structure": {"origin_choice": 2, "cell": {"a": 10.723, "c": 19.05}, "sites": [["Dy", "8a", 0, 0.25, 0.375], ["Dy", "8b", 0, 0.25, 0.125], ["P", "16e", 0.0376, 0, 0.25], ["S", "32g", 0.0661, 0.0042, 0.8394], ["S", "32g", 0.0878, 0.1134, 0.0033]], "relaxed_in": "r²SCAN", "starting_structure": "a measured one from the Crystallography Open Database"}, "ground_state": {"method": "r²SCAN", "program": "our DFT code", "energy_above_hull_meV_per_atom": 0, "magnetic_order_without_4f_moments": "none"}, "notes_on_the_results": {"notes": ["VASP then ran DD-RSH-CAM on three of the defect's structures and on the perfect cell, with the atoms held. Those are the states that were stable in r²SCAN or might become so, and the hybrid hasn't tested any other charge. The valence-band top is the perfect cell's highest level, moved by r²SCAN's step from its k-point to the true top, and the gap of 3.7 eV is DD-RSH-CAM's by our DFT code. The 4f electrons of Dy are held in the core, so any band edge, level or trapping that they would bring is left out. DD-RSH-CAM's share of exact exchange falls from 100% at short range to 18% at long range, which is the inverse of the crystal's electronic permittivity, and is half way between at 0.4 Å.", "As the Fermi level rises through the gap, the defect's charge goes from +1 to −1. (+1/−1) lies 2.20 eV above the valence-band top and 1.51 eV below the conduction-band bottom. It takes more than one electron at once (negative U), and there the charge 0 lies 0.43 eV higher.", "Counting from the valence-band top, the study from r²SCAN's energies, in HSE06's gap of 3.2 eV, has (+1/−1) at 1.70 eV. That puts (+1/−1) 1.51 eV below HSE06's conduction-band bottom.", "At a charge of +1, it has 1 P at 1.60 Å, where S had 1 P at 2.04 Å and 1 Dy at 2.90 Å (of which 1 Dy is now 3.65 Å away), and lies 0.8 Å off the site. At a charge of −1, it has 2 Dy at 2.26 Å and 1 P at 2.67 Å, where S had 1 P at 2.04 Å and 1 Dy at 2.90 Å, and lies 1.1 Å off the site.", "At a charge of +1, DD-RSH-CAM leaves a force of 1.5 eV/Å, net of any in the perfect cell, on an atom, so that state might gain up to some tenths of an eV by relaxing."]}, "run_times": {"this_property": ["Our DFT code, r²SCAN DFPT permittivity and Born charges with their ground state (48 atoms, 16 k-points, 16-point k-mesh for the field's response in a reduced basis): 7.7 min on 16 vCPUs (AMD EPYC).", "Our DFT code, RPA@r²SCAN dielectric matrix at one q-point with its ground state (48 atoms, 1 k-point, 4,569 empty bands, 100 eV screening cutoff): 5.0 min on 16 vCPUs (AMD EPYC).", "Our DFT code, DD-RSH-CAM single point (48 atoms, 2×2×2 k-mesh): 3.8 min on 32 vCPUs (Intel Xeon).", "Our DFT code, DD-RSH-CAM's screened stand-in single point with band energies (48 atoms, 2×2×2 k-mesh, bands at 2 k-points): 8.0 min on 32 vCPUs (Intel Xeon).", "Our DFT code, r²SCAN single point (48 atoms, 16 k-points): 21 s on 4 vCPUs (Intel Xeon).", "Our DFT code, HSE06 single point with band energies (48 atoms, 2×2×2 k-mesh, bands at 2 k-points): 3.8 min on 32 vCPUs (AMD EPYC).", "Our DFT code, r²SCAN single point with band energies (48 atoms, 16 k-points, bands at 4 k-points): 16 s on 16 vCPUs (AMD EPYC).", "Our DFT code, r²SCAN DFPT Γ-point phonons, permittivity and Born charges with their ground state (48 atoms, 16 k-points, 16-point k-mesh for the field's response in a reduced basis): 17 min on 32 vCPUs (AMD EPYC).", "pydefect, finite-size charge corrections, 12 runs: 2 to 3 s each on 4 vCPUs, summing to 25 s.", "Its runs, timed or not, include those on the perfect crystal, and the semilocal search for the defect's structures."]}}